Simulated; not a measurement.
{"formula": "FrAs4O6Cl", "space_group": "P6/mmm", "property": "lattice thermal conductivity", "of": {"temperature_K": 600}, "method": {"name": "the phonons' Boltzmann equation with three-phonon, four-phonon and isotope scattering, and wave-like tunnelling between branches, on forces from r²SCAN+rVV10", "program": "The DFT code, phono3py 4.13 and FourPhonon 1.3, with our own scripts for the force constants", "known_error": "In our tests near 300 K, some in PBEsol, crystals that were too anharmonic for this method or had imaginary modes came out at 0.3 to 4 times the measured value."}, "notes": ["The crystal is taken as perfectly ordered, and any mixing of its elements on one kind of site, as in a solid solution, would usually lower the conductivity, and greatly if their masses differ widely.", "Fr is taken as one isotope, and the defects that radioactive decay leaves in a real crystal, which lower its conductivity, are left out.", "Wavevectors q are in the reciprocal axes of the conventional cell.", "The vibrations are calculated without spin–orbit coupling, which can shift them with such heavy atoms.", "The remaining notes are on the crystal's structure and ground state.", "Nearly all the compounds of Fr from which the hull is built are copies of like elements' compounds, so a missing competing phase is likelier than usual.", "The gap in r²SCAN+rVV10 is typically 20 to 30% too narrow, by our tests."], "caution": "Some of these results are doubtful; see the notes after them.", "structure": {"cell": {"a": 5.261, "c": 9.635}, "sites": [["Fr", "1a", 0, 0, 0], ["As", "4h", "1/3", "2/3", 0.3124], ["O", "6i", 0.5, 0, 0.2114], ["Cl", "1b", 0, 0, 0.5]], "relaxed_in": "r²SCAN+rVV10", "starting_structure": "a guess, made by putting other elements into another crystal's structure, with its cell estimated from like compounds, by learned potentials and a fit to DFT's volumes"}, "values": {"conductivity_W_per_m_K": null}, "ground_state": {"method": "r²SCAN+rVV10", "program": "dft", "energy_above_hull_meV_per_atom": 0, "magnetic_order": "none"}, "notes_on_the_results": {"notes": ["The conductivity isn't settled, since at 600 K the calculated widths of its phonons are on average 12.8% of their frequencies, and we trust this perturbation theory only up to 8%. Without four-phonon scattering, whose calculated rates are unsure once they are so high, the mean width would be 6.0%. The fitted force constants give no imaginary phonon.", "Much of the heat would pass by tunnelling between modes, which this method overestimates in a crystal of weakly bound layers, chains or molecules. The solution itself came to 1.60 W/(m K), as a mean over directions. That and the figures below may be far off, and count as no values. In our tests, crystals that were too anharmonic mostly came out at 0.4 to 0.9 times their measured conductivities, but CuI at 4 times. The force constants were fitted to the forces in 62 randomly displaced supercells, with Born charges found by perturbation theory with r²SCAN.", "By direction, the solution came to 2.23 W/(m K) in the plane of a and b, and 0.32 along c. The lowest isn't settled, since much of it is tunnelling between modes, which this method overestimates across weakly bound layers or chains.", "The heat capacity is 2.01 MJ/(m³ K). In displacements as large as classical thermal motion's, the cubic forces are 21% of the harmonic ones. The strongest bonds set that figure, which says little of a loosely held atom. Over all the modes, most of which carry little heat, the phonons' widths are on average 12.8% of their frequencies, and would be 6.0% without four-phonon scattering. Four-phonon collisions make 26% of the scattering of those that carry the heat.", "Half of the heat is carried by phonons below 144 cm⁻¹, and nine tenths below 275, in a spectrum that reaches 803 and whose widest gap runs from 333 to 533. Half is carried by free paths of over 2.3 nm, in modes that hold 7.9% of the heat capacity. Half is carried by phonons that are faster than 3.1 km/s, and half by those that live longer than 0.73 ps. These medians follow whichever modes still carry the heat, so more scattering can raise them.", "By frequency, in steps of 100 cm⁻¹ from zero, the shares of the heat are 35, 39, 18, 1, 0, 2 and 3%, with 2% above 700. By branch, counted from the lowest at each wavevector, the first 6 carry 4, 5, 3, 1, 6 and 3%, and the other 30 together 78%.", "These are the 8 modes with the largest shares of the heat on this mesh of 847 wavevectors, each with its number of equivalent wavevectors, its frequency, speed and lifetime, and their joint share: branch 2 at q = (1/11, 0, 0), ×6, 18 cm⁻¹, 2.4 km/s, 15 ps, 1.7%; branch 1 at q = (1/11, 0, 1/7), ×12, 16 cm⁻¹, 2.3 km/s, 6.9 ps, 1.2%; branch 3 at q = (1/11, 0, 0), ×6, 33 cm⁻¹, 3.4 km/s, 4.6 ps, 1.1%; branch 3 at q = (0, 0, 1/7), ×2, 15 cm⁻¹, 2.9 km/s, 22 ps, 0.9%; branch 2 at q = (1/11, 0, 1/7), ×12, 19 cm⁻¹, 2.3 km/s, 5.5 ps, 0.9%; branch 8 at q = (4/11, 2/11, 2/7), ×24, 95 cm⁻¹, 4.3 km/s, 1.0 ps, 0.9%; branch 8 at q = (4/11, 2/11, 3/7), ×24, 95 cm⁻¹, 4.3 km/s, 0.96 ps, 0.8%; branch 8 at q = (4/11, 2/11, 1/7), ×24, 95 cm⁻¹, 4.3 km/s, 0.93 ps, 0.8%. The modes nearest Γ also stand for the longer waves that the mesh misses, so their shares, and those of the lowest frequencies, depend on the mesh. The four-phonon rates are sampled at random, so the lifetime and share of a mode that is scattered mostly that way can be far off.", "It would be 43% higher without four-phonon scattering, the same with one isotope of each element, and 3% lower by relaxation times, which treat every collision as resisting the flow. Tunnelling between modes gives 23% of it, or 0.37 W/(m K), which is left out of the shares of the heat above. Our own correction for the longest sound waves, which phono3py's mesh samples poorly, gives 2% of the conductivity. In grains of 100 nm, whose walls scatter every phonon, it is 1.55 W/(m K), or 97% as much. That includes 0.37 W/(m K) of tunnelling, which was calculated again with the walls' scattering added to the modes' widths. Of the heat in those grains, tunnelling aside, half is carried below 147 cm⁻¹ and nine tenths below 281, and the lowest three branches carry 11%. Tunnelling isn't calculated again for the mean values without four-phonon scattering and with one isotope of each element, but is held at 0.37 W/(m K).", "By the fitted force constants, the lowest optical mode at Γ is 37 cm⁻¹, moving the atoms mostly perpendicular to c, with 78% of its kinetic energy on As and 22% on O; and the lowest mode of the waves that double the cell, at A, is 11 cm⁻¹, moving the atoms mostly perpendicular to c, with 48% of its kinetic energy on As, 38% on Fr and 15% on O. Under 40 cm⁻¹ the fit can be off by tens of cm⁻¹, and can hide a weak instability. A mode can be low because its atoms are heavy, so these shares needn't show which atom is held most loosely.", "At 600 K its phonons are strongly damped. Heat then also shifts their frequencies, which is left out, and can change the value by a third or more.", "In its harmonic spectrum, by frozen waves, a mode at Γ or on the zone's boundary is too soft, beside the calculation's noise, to be sure of its frequency or that it's real."]}, "run_times": {"this_property": ["Drawing of randomly displaced supercells: 1 s on 4 vCPUs (Intel Xeon).", "r²SCAN+rVV10 single point, 60 runs: from 20 s (36 atoms, 2×2×2 k-mesh) to 2.0 min (60 atoms, 6 k-points) on 16 vCPUs, summing to 69 min.", "r²SCAN+rVV10 single point, 6 runs (36 atoms, 6 k-points): 2.3 to 2.5 min each on 4 vCPUs (Intel Xeon), summing to 15 min.", "r²SCAN DFPT permittivity and Born charges with their ground state (12 atoms, 75 k-points, 144-point k-mesh for the field's response in a reduced basis): 1.8 min on 16 vCPUs (Intel Xeon).", "phono3py and FourPhonon, phonon Boltzmann transport with three-phonon scattering and randomly sampled four-phonon processes, after a fit of force constants to given forces (12 atoms, 847 three-phonon q-points): 3.0 min on 16 vCPUs (Intel Xeon).", "Together these used 21 vCPU-hours."]}}